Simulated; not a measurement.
{"formula": "Ca2Rh5Ga2Si", "space_group": "P4/mbm", "property": "optical response and colour of a metal", "method": {"name": "r²SCAN", "program": "dft", "known_error": "In our tests on 21 metals, its reflectance near 633 nm missed the measured one by 4 percentage points in the median, but by 19 to 28 in copper, TiN and AuAl₂, and in an earlier test by 38 in VN."}, "notes": ["The spectrum is that of independent particles, without local fields or spin–orbit coupling. The free electrons' damping isn't calculated, but taken as 0.1 eV. The transitions between bands are smeared by 0.1 eV, and their lifetimes, which would smooth peaks and dips, are left out.", "A reflectance is a flat surface's at normal incidence, and the colour is that of its mirror reflection in daylight. They and ε are means over polarisations. The film is free-standing and has that mean ε, and the sunlight is AM1.5G. The sphere is far smaller than the wavelength, and a value for a range is a mean over photon energy.", "The lowest plasmon is taken as the first energy at which ε₁ rises through zero with an ε₂ under 2, or under 5 if that zero is sharp. The strongest peak of energy loss can lie far higher. Over 8 eV ε₁ often grazes zero, so the plasmon can be many eV wide, and another zero could have counted. Its energy hasn't been tested against measurement."], "structure": {"cell": {"a": 10.138, "c": 3.104}, "sites": [["Ca", "4g", 0.1707, 0.6707, 0], ["Rh", "2c", 0, 0.5, 0.5], ["Rh", "8j", 0.0618, 0.1888, 0.5], ["Ga", "4g", 0.3683, 0.8683, 0], ["Si", "2a", 0, 0, 0]], "relaxed_in": "r²SCAN", "starting_structure": "a calculated one from the Alexandria database"}, "values": {"unscreened_plasma_energy_of_free_electrons_eV": 2.77, "least_unscreened_plasma_energy_over_polarisations_eV": 2.52, "polarisation_of_plasmon_and_onset": "across c", "lowest_plasmon_eV": 14.16, "interband_onset_eV": null, "reflectance_percent": {"450 nm": 43, "550 nm": 51, "633 nm": 50, "650 nm": 50}, "permittivity_at_633_nm": {"ε1": 2.6, "ε2": 16}, "interband_ε2": {"0.5 eV": 46, "0.75 eV": 41, "1 eV": 29, "1.25 eV": 21, "1.5 eV": 19, "2 eV": 16, "3 eV": 11, "5 eV": 8.2}, "colour_CIELAB": {"L*": 76, "a*": -2, "b*": 6, "C*": 7}, "sunlight_absorbed_by_an_opaque_piece_percent": 48, "daylight_through_a_10_nm_film_percent": 28, "width_of_hyperbolic_range_eV": 0.0, "absorption_of_a_small_sphere_in_water_um2_per_um3": {"400 to 700 nm": 18, "700 to 1350 nm": 6.4}, "mean_interband_ε2_from_800_to_2500_nm": 30}, "ground_state": {"method": "r²SCAN", "program": "dft", "energy_above_hull_meV_per_atom": 82, "magnetic_order": "none"}, "notes_on_the_results": {"notes": ["The free electrons' plasma energy is 2.77 eV (2.9 across c and 2.5 along c). The plasmon is given for light polarised across c, where the crystal conducts best. That polarisation's ε₁ first rises through zero at 1.30 eV, but with an ε₂ of 24 that is too damped to count as a plasmon. The lowest zero that is sharp, or has little loss, is the plasmon at 14.16 eV.", "For light polarised across c, the ε₂ of the transitions between bands is already over 1 at 0.3 eV, the lowest energy that is looked at, so no onset is given. A clear window, in which it stays under 1 just above the plasmon, is looked for only where the plasmon lies under 5 eV.", "At 633 nm, by axis, ε is −2.3 + 18i across c and 12 + 13i along c. Depending on the polarisation, it reflects 54% across c and 42% along c, a contrast of 12 points.", "The absorption of a small sphere of it in water has no strong, clear peak between 0.5 and 5 eV, but rises to 48 μm² per μm³ by 5 eV. The sphere's plasmon needs ε₁ near −3.5 and a small ε₂.", "From 1.44 eV to 2.70 eV, ε₁ is negative for one polarisation and positive for another, and that is the widest of several such stretches. But to count as hyperbolic it has to be larger in size than ε₂ in both, and no such range is 0.05 eV wide. Within that stretch it comes nearest at 2.20 eV, where ε is −2.9 + 14i across c and 11 + 20i along c."]}, "run_times": {"this_property": ["r²SCAN single point with independent-particle optics (20 atoms, 180 k-points, 90-point k-mesh for the optics, 303 bands, k·p interpolation between the k-points): 5.6 min on 4 vCPUs (Intel Xeon)."]}}